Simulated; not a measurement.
{"formula": "Sr6ScAl(BO3)6", "space_group": "R-3", "property": "quasiparticle band gap", "method": {"name": "G₀W₀ from r²SCAN, without phonons or spin–orbit coupling, but for the values that name the coupling", "program": "dft", "known_error": "In our tests on 11 crystals to which it gave over 7 eV, G₀W₀ from r²SCAN missed the measured band gap by 0.45 eV on average and by up to 0.9, and was too wide in all five oxides and too narrow in three of four fluorides."}, "notes": ["For the gap with spin–orbit coupling, each band edge is moved as the coupling moves it in r²SCAN.", "Excitons absorb light below this gap: by some tens of meV in a covalent semiconductor, by up to several tenths of an eV in an oxide, and by 1 to 4 eV where molecular ions or separate groups, such as NO₂⁻ or VO₄³⁻, hold them.", "The DFT code gives the quasiparticle levels, and our own scripts extrapolate them in plane waves and k-points and interpolate them onto a denser mesh of k-points.", "Coordinates of k are in the reciprocal axes of the conventional cell."], "values": {"band_gap_eV": 8.18, "gap_type": "indirect, but nearly direct", "valence_top_at": "zone-boundary point k = (0.5, 0.5, 0)", "conduction_bottom_at": "Γ", "least_direct_gap_eV": 8.22, "least_direct_gap_at": "Γ", "numerical_error_eV": 0.1, "quasiparticle_weight_at_valence_top": 0.8, "quasiparticle_weight_at_conduction_bottom": 0.86, "gap_between_the_same_states_in_r²SCAN_eV": 5.97, "gap_between_the_same_states_with_bare_exchange_eV": 15.8, "band_gap_with_spin_orbit_eV": 8.17, "valence_top_with_spin_orbit_at": "zone-boundary point k = (0, 1, 0.5)", "least_direct_gap_with_spin_orbit_eV": 8.21}, "structure": {"cell": {"a": 12.04, "c": 9.002}, "sites": [["Sr", "18f", 0.0401, 0.4727, 0.305], ["Sc", "3a", 0, 0, 0], ["Al", "3b", 0, 0, 0.5], ["B", "18f", 0.056, 0.1864, 0.2388], ["O", "18f", 0.0108, 0.2643, 0.1914], ["O", "18f", 0.0279, 0.8754, 0.1428], ["O", "18f", 0.0439, 0.1501, 0.3862]], "relaxed_in": "r²SCAN", "starting_structure": "a calculated one from the Materials Cloud three-dimensional crystals database, as copied in the data set Massive Atomic Diversity"}, "ground_state": {"method": "r²SCAN", "program": "dft", "energy_above_hull_meV_per_atom": 0, "band_gap_eV": 5.37, "magnetic_order": "none"}, "notes_on_the_results": {"notes": ["Other k-points, in another valley or along a flat band, lie so near an edge in energy that whether the gap is direct is too close to tell. Taken at face value, the valence band is about as high at the zone-boundary point k = (0, 1, 0.5) as at the zone-boundary point k = (0.5, 0.5, 0).", "In r²SCAN the conduction-band bottom lies elsewhere, at the zone-boundary point k = (0.5, 0, 0.5). G₀W₀ puts the band there 0.33 eV above its own bottom.", "G₀W₀ changes the order of the bands at the bottom's k-point: another state there starts 0.56 eV lower in r²SCAN, but G₀W₀ lifts it further.", "On 16 k-points, with the screening and the empty bands cut off at 100 eV, G₀W₀'s gap is an unconverged 7.59 eV. Extrapolating the mesh, from 8 and 16 points, changes that by −0.01 eV. Extrapolating the basis, by runs with harder PAW files and cutoffs of up to 260 eV on a coarser mesh, and by a remainder that is fitted to higher cutoffs in small cells, changes it by +0.60 eV. The numerical error is about ±0.10 eV, mostly from the basis.", "Leaving out phonons usually makes so wide a gap wider than the real one, but G₀W₀ itself can fall short here, and the two errors then partly cancel: against measured gaps with the phonons' narrowing removed, G₀W₀ from r²SCAN was 0.3 eV too narrow in MgO and 0.9 in LiF.", "Spin–orbit coupling changes r²SCAN's gap by under 0.02 eV."]}, "run_times": {"this_property": ["G₀W₀@r²SCAN quasiparticle energies with their ground state, 4 runs (32 atoms): from 12 s (1 k-point, 955 bands, 100 eV screening cutoff) to 59 s (2×2×2 k-mesh, 955 bands, 100 eV screening cutoff) on 4 vCPUs (AMD EPYC), summing to 2.5 min.", "G₀W₀@r²SCAN quasiparticle energies with their ground state, 2 runs (32 atoms): 25 s (16 k-points, 955 bands, 100 eV screening cutoff) and 42 s (1 k-point, 3,690 bands, 260 eV screening cutoff) on 16 vCPUs (AMD EPYC).", "r²SCAN single point with band energies (32 atoms, 3×3×3 k-mesh, bands at 2 k-points): 13 s on 4 vCPUs (Intel Xeon 6975P-C).", "r²SCAN single point with band energies (32 atoms, 3×3×3 k-mesh, bands at 3 k-points): 3 s on one H100 GPU.", "r²SCAN+SOC single point with band energies (32 atoms, 3×3×3 k-mesh, with a search for the band edges over many further k-points): 21 s on 16 vCPUs (AMD EPYC).", "Together these used 34 vCPU-minutes and 3 s of an H100."]}}